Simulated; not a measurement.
{"formula": "LaTh2PuS4", "space_group": "P2/m", "property": "relaxed structure and formation energy", "method": {"name": "r²SCAN", "program": "dft", "known_error": "On compounds of Pa to Cm in our tests, with or without rVV10, it missed over 50 measured formation enthalpies by 0.07 to 0.08 eV per atom and 147 volumes by 2.2% on average. Its competing phases and elements may have used any of our builds."}, "notes": ["A learned potential took the relaxation's first steps, and DFT finished it. No distortion of lower symmetry was looked for, except any that an order of spins or orbitals brings, so the crystal may be unstable against one.", "In our tests the cohesive energies of Th to Cm missed by up to 1 eV per atom.", "The density takes Pu's mass number as 244.", "The states at the Fermi level are averaged over about 0.1 eV.", "A label such as Th1 counts that element's sites, in the structure's order.", "Our list of phases has no other structure of this formula, so none was compared.", "A partly filled 5f shell has several states in r²SCAN, and a calculation can end in one that is up to 0.1 eV per atom above the lowest, with another gap and another ranking of the magnetic orders. In our tests, r²SCAN's volumes for metals with moments on plutonium ran from 6% too small to 10% too large.", "The moments on plutonium are the spins alone, without the orbital moment, which opposes the spin and is usually as large or larger. The real moments on plutonium, and their order, may be quite different, and in many such metals they vanish. With five 5f electrons plutonium's real moment is about 1 μB at most, and with six it is zero, so a larger spin here doesn't mean a larger real moment.", "Thorium and plutonium have no stable isotopes, so this crystal is radioactive.", "DFT can miss strong correlation in the 5f bands of plutonium, so the real states at the Fermi level may be quite different.", "r²SCAN can give a metal moments that are too large, or that the real one lacks, and can choose the wrong order."], "values": {"formation_energy_eV_per_atom": -2.161, "energy_above_hull_meV_per_atom": 19, "cohesive_energy_eV_per_atom": 6.02, "band_gap_eV": 0.0, "states_at_fermi_level_per_eV_per_atom": 0.53, "unenhanced_sommerfeld_coefficient_mJ_per_K2_per_mol_of_atoms": 1.24, "density_g_per_cm3": 8.54, "volume_Å3_per_atom": 23.7, "magnetic_order": "antiferromagnetic", "kind_of_order_is_decided_in_this_method": true, "net_moment_μB_per_formula_unit": 0.0, "formation_energy_with_spin_orbit_eV_per_atom": -2.136, "band_gap_with_spin_orbit_eV": 0.0, "states_at_fermi_level_with_spin_orbit_per_eV_per_atom": 0.62, "dimensions_of_bonding": 3, "is_polar": false, "nearest_neighbours_Å": {"Pu–S": 2.85, "Th–S": 2.85, "La–S": 2.9}, "neighbours": {"La": "6 S at 2.90 Å [LaS₆ octahedron]", "Th1": "6 S (4 at 2.89 and 2 at 2.90 Å) [ThS₆ octahedron]", "Th2": "6 S at 2.85 Å [ThS₆ octahedron]", "Pu": "6 S at 2.85 Å [PuS₆ octahedron]", "S1": "2 Pu at 2.85 Å, 3 Th (1 at 2.85 and 2 at 2.89 Å) and 1 La at 2.90 Å", "S2": "1 Pu at 2.85 Å, 3 Th (2 at 2.85 and 1 at 2.90 Å) and 2 La at 2.90 Å"}, "lowest_mixture_of_other_formulas": [{"formula": "ThPuS2", "space_group": "P4/mmm", "share_of_atoms": 0.5, "formation_energy_eV_per_atom": -2.123, "structure_is_by_analogy": true}, {"formula": "LaS", "space_group": "Fm-3m", "share_of_atoms": 0.25, "formation_energy_eV_per_atom": -2.435, "structure_is_from": "the Materials Project"}, {"formula": "ThS", "space_group": "Fm-3m", "share_of_atoms": 0.25, "formation_energy_eV_per_atom": -2.041, "structure_is_from": "the Materials Project"}], "energy_above_that_mixture_meV_per_atom": 19}, "structure": {"cell": {"a": 7, "b": 4.061, "c": 7.075, "beta": 109.48}, "sites": [["La", "1a", 0, 0, 0], ["Th", "1f", 0, 0.5, 0.5], ["Th", "1g", 0.5, 0, 0.5], ["Pu", "1e", 0.5, 0.5, 0], ["S", "2m", 0.2556, 0, 0.7518], ["S", "2n", 0.2563, 0.5, 0.2518]], "relaxed_in": "r²SCAN", "before_relaxation": {"source": "a calculated one from the Alexandria database", "space_group": "P2/m", "cell": {"a": 7.002, "b": 4.039, "c": 7.039, "beta": 109.38}, "sites": [["La", "1a", 0, 0, 0], ["Th", "1f", 0, 0.5, 0.5], ["Th", "1g", 0.5, 0, 0.5], ["Pu", "1e", 0.5, 0.5, 0], ["S", "2m", 0.2582, 0, 0.7546], ["S", "2n", 0.2567, 0.5, 0.2509]]}}, "notes_on_the_results": {"notes": ["The values with spin–orbit coupling rest on a further run, with no atom moved and the spins started along c. All the others leave it out. With Pa to Cm we haven't tested the coupling's effect on the formation energy against measurement, and it can differ much between functionals and between programs. The coupling's change in the states at the Fermi level is only rough, above all near a band's edge, since its tetrahedra aren't corrected for the bands' curvature.", "The hull is built from a list of measured and predicted phases of these elements, in the same method. Most of those were relaxed by a learned potential and then loosely by DFT, which in a few left the potential's cell as it was. Where a further search of such a phase's structure and magnetic order ended lower and lowers the hull, that result counts.", "Through its 6 S, La shares edges with 2 La, 6 Th and 4 Pu, and corners with 6 Th. Through its 6 S, Th1 shares edges with 4 La, 6 Th and 2 Pu, and corners with 6 Pu. Through its 6 S, Th2 shares edges with 2 La, 6 Th and 4 Pu, and corners with 6 La. Through its 6 S, Pu shares edges with 4 La, 6 Th and 2 Pu, and corners with 6 Th.", "The formation energy is relative to double hcp La, fcc Th, distorted δ-Pu (not its usual form, antiferromagnetic in r²SCAN, unlike the real metal) and orthorhombic S₈."]}, "run_times": {"relaxation_and_ground_state": ["The learned potential PET-OMat, first guess at the structure, which DFT may not use (8 atoms): 8 s on 4 vCPUs (AMD EPYC).", "r²SCAN single point, 3 runs (8 atoms, spin-polarised): from 40 s (54 k-points) to 85 s (180 k-points, light settings) on 4 vCPUs, summing to 3.5 min.", "r²SCAN single point, 14 runs (spin-polarised): from 11 s (16 atoms, 105 k-points, light settings) to 2.1 min (16 atoms, 90 k-points, light settings) on 16 vCPUs, summing to 7.9 min.", "r²SCAN relaxation, 2 runs (spin-polarised): 63 s (8 atoms, 240 k-points, 6 steps) and 2.1 min (16 atoms, 120 k-points, 5 steps) on 16 vCPUs.", "r²SCAN single point with band energies (16 atoms, 216 k-points, bands at 150 k-points, spin-polarised): 2.0 min on 16 vCPUs (Intel Xeon).", "r²SCAN single point with density of states (16 atoms, 48 k-points, 384-point k-mesh for the density of states, spin-polarised): 36 s on 16 vCPUs (Intel Xeon).", "r²SCAN+SOC single point with density of states (16 atoms, 48 k-points, 384-point k-mesh for the density of states): 9.6 min on 16 vCPUs (Intel Xeon).", "Together these used 6.5 vCPU-hours."]}}